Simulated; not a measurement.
{"formula": "La2(CN2)NCl", "space_group": "Cmmm", "property": "relaxed structure and formation energy", "method": {"name": "r²SCAN", "program": "dft", "known_error": "On compounds other than oxides and halides in our tests, it missed measured formation enthalpies by 0.06 eV per atom and volumes by 1.6% on average. Its competing phases and elements may have used any of our builds. Put on one zero, their energies agreed within 0.13 meV per atom in nine of ten, but about one magnetic run in fifty ended in another state."}, "notes": ["A learned potential took the relaxation's first steps, and DFT finished it. No distortion of lower symmetry was looked for, except any that an order of spins or orbitals brings, so the crystal may be unstable against one.", "The hull is built from a list of measured and predicted phases of these elements, in the same method. Most of those were relaxed by a learned potential and then loosely by DFT, which in a few left the potential's cell as it was.", "A label such as La1 counts that element's sites, in the structure's order.", "The formation energy is relative to double hcp La, graphite, N₂ molecules and Cl₂ molecules.", "Our list of phases has no other structure of this formula, so none was compared.", "The gap in r²SCAN is typically 20 to 30% too narrow, by our tests."], "structure": {"cell": {"a": 9.632, "b": 13.447, "c": 3.945}, "sites": [["La", "4g", 0.2116, 0, 0], ["La", "4j", 0, 0.3619, 0.5], ["C", "4e", 0.25, 0.25, 0], ["N", "4h", 0.3441, 0, 0.5], ["N", "8p", 0.1729, 0.3225, 0], ["Cl", "4j", 0, 0.1227, 0.5]], "relaxed_in": "r²SCAN", "before_relaxation": {"source": "a measured one from the Crystallography Open Database", "space_group": "Cmmm", "cell": {"a": 9.634, "b": 13.391, "c": 3.957}, "sites": [["La", "4g", 0.2111, 0, 0], ["La", "4j", 0, 0.3613, 0.5], ["C", "4e", 0.25, 0.25, 0], ["N", "4h", 0.3434, 0, 0.5], ["N", "8p", 0.1713, 0.3226, 0], ["Cl", "4j", 0, 0.1222, 0.5]]}}, "values": {"formation_energy_eV_per_atom": -1.598, "energy_above_hull_meV_per_atom": 0, "cohesive_energy_eV_per_atom": 6.05, "band_gap_eV": 2.11, "gap_is_direct": false, "least_direct_gap_eV": 2.72, "density_g_per_cm3": 4.77, "volume_Å3_per_atom": 18.25, "magnetic_order": "none", "dimensions_of_bonding": 3, "is_polar": false, "nearest_neighbours_Å": {"C–N": 1.23, "La–N": 2.35, "La–Cl": 3.22}, "neighbours": {"La1": "4 N (2 at 2.35 and 2 at 2.63 Å, the nearest two 114° apart) and 4 Cl at 3.28 Å", "La2": "6 N (2 at 2.39 and 4 at 2.64 Å) and 1 Cl at 3.22 Å", "C": "2 N at 1.23 Å (180° apart)", "N1": "4 La (2 at 2.35 and 2 at 2.39 Å)", "N2": "1 C at 1.23 Å and 3 La (1 at 2.63 and 2 at 2.64 Å)", "Cl": "5 La (1 at 3.22 and 4 at 3.28 Å)"}, "shortest_distances_of_other_pairs_Å": {"La–C": 3.38, "La–La": 3.71}, "lowest_mixture_of_other_formulas": [{"formula": "La2(CN2)3", "space_group": "C2/m", "share_of_atoms": 0.524, "formation_energy_eV_per_atom": -0.923, "structure_is_by_analogy": true}, {"formula": "La2NCl3", "space_group": "Ibam", "share_of_atoms": 0.286, "formation_energy_eV_per_atom": -2.554, "structure_is_from": "the Materials Project"}, {"formula": "LaN", "space_group": "I4mm", "share_of_atoms": 0.191, "formation_energy_eV_per_atom": -1.531, "structure_is_from": "our own calculations"}], "energy_above_that_mixture_meV_per_atom": -94}, "measured": ["Measured at an unlisted temperature: a = 9.634 Å, b = 13.391 Å and c = 3.957 Å (Srinivasan et al., Inorganic Chemistry, 2003; COD 4313676). The relaxed volume is 0.1% larger. In the measured cell, the relaxed fractional coordinates put every atom within 0.02 Å of its measured place.", "Measured: volume 18.23 Å³/atom (293 K, diffraction)."], "notes_on_the_results": {"notes": ["Through its 4 N and 4 Cl, La1 shares faces with 3 La, edges with 6 La, and corners with 4 La. Through its 6 N and 1 Cl, La2 shares edges with 7 La, and corners with 4 La. That count leaves out C.", "The LaN in the mixture lies 12 meV per atom below a measured form, which is in space group Fm-3m (COD 1537959).", "The relaxed crystal is itself among the listed phases, one from the Materials Project, and the Materials Project or the COD lists a sample in its space group.", "No moments survive from a start with parallel spins.", "The band gap is indirect, from the zone-boundary point k = (0, 0, 0.5) to the zone-boundary point k = (0, 1, 0). The least direct gap lies at a point near k = (0, 0, 0.36). Here k is in the reciprocal axes of the conventional cell."]}, "run_times": {"relaxation_and_ground_state": ["r²SCAN single point, 2 runs (14 atoms): 13 s (40 k-points, spin-polarised) and 16 s (150 k-points) on 4 vCPUs (AMD EPYC).", "r²SCAN relaxation (14 atoms, 40 k-points, 6 steps): 13 s on 4 vCPUs (AMD EPYC).", "r²SCAN single point with band energies (14 atoms, 40 k-points, bands at 71 k-points): 10 s on 16 vCPUs (AMD EPYC).", "r²SCAN single point with band energies, 2 runs (14 atoms, 40 k-points): 9 s (bands at 8 k-points) and 13 s (bands at 38 k-points) on 4 vCPUs (AMD EPYC).", "Together these used 6.9 vCPU-minutes."]}}